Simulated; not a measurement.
{"formula": "P2Te2O9", "space_group": "Cc", "property": "Seebeck coefficient against doping and temperature", "of": {"carriers": "electrons"}, "method": {"name": "Boltzmann equation at a constant relaxation time, on r²SCAN's bands with spin–orbit coupling", "program": "The DFT code and BoltzTraP2 26.3.1", "known_error": "In our only tests with gaps over 1 eV in r²SCAN, on three oxides and TiCoSb, whose gaps reach 2.2 eV, it fell short of all 14 measured coefficients, typically by a third. Our checks add no k-points between the lines that a note describes, so a value can occasionally be off by several times what they show, above all where many bands cross near an edge, as in a supercell."}, "notes": ["Each mass is that of one parabolic band with as many electrons and the same conductivity or Seebeck coefficient.", "The values without an axis are for grains of all orientations side by side. In so low a symmetry the axes are the conductivity's principal ones, which are found anew at each doping and temperature.", "While one sign of carrier conducts, the coefficient depends on how the relaxation time changes with energy, and not on its length. The second set of values has scattering in proportion to the density of states, which in doped crystals missed measurements by more, nearly always falling short, and sometimes had the wrong sign.", "The highest power factor is sought among the dopings of 10¹⁷ to 10²¹ per cm³ that give the coefficient the carriers' own sign, and leave the Fermi level within 0.5 eV of the gap.", "Doping only moves the Fermi level in the static crystal's bands, which is crude at 10²¹ per cm³. Phonon drag and polarons are left out, and whether the crystal can be so doped or so heated isn't calculated.", "The remaining notes are on the crystal's structure and ground state.", "The gap in r²SCAN is typically 20 to 30% too narrow, by our tests.", "With spin–orbit coupling a gap in r²SCAN is usually too narrow, so it needn't be nearer the real one than the gap without."], "caution": "Some of these results are doubtful; see the notes after them.", "values": {"net_doping_per_cm3": [1e+18, 1e+19, 1e+20, 1e+21], "seebeck_coefficient_microvolt_per_K": {"300 K": [-697, -499, -302, -119], "600 K": [-761, -563, -365, -168], "900 K": [-783, -584, -385, -184]}, "seebeck_coefficient_with_scattering_by_density_of_states_microvolt_per_K": {"300 K": [-664, -465, -270, -97], "600 K": [-739, -541, -343, -151], "900 K": [-768, -569, -371, -171]}, "seebeck_coefficient_by_axis_microvolt_per_K": {"best conducting": {"300 K": [-709, -511, -315, -138], "600 K": [-776, -577, -379, -181], "900 K": [-792, -594, -395, -192]}, "second": {"300 K": [-668, -470, -270, -60], "600 K": [-705, -506, -307, null], "900 K": [null, null, -402, -198]}, "third": {"300 K": [null, null, null, null], "600 K": [null, null, null, null], "900 K": [null, null, -330, -124]}}, "conductivity_over_relaxation_time_1e18_per_ohm_m_s": {"300 K": [0.0047, 0.047, 0.46, 4.0], "600 K": [0.0037, 0.037, 0.37, 3.4], "900 K": [0.003, 0.03, 0.3, 2.8]}, "conductivity_over_relaxation_time_by_axis_1e18_per_ohm_m_s": {"best conducting": {"300 K": [0.0077, 0.077, 0.76, 7.2], "600 K": [0.007, 0.07, 0.69, 6.7], "900 K": [0.006, 0.06, 0.6, 5.7]}, "second": {"300 K": [0.0045, 0.045, 0.44, 3.0], "600 K": [0.0025, 0.025, 0.24, 1.8], "900 K": [0.0016, 0.016, 0.16, 1.5]}, "third": {"300 K": [null, null, null, null], "600 K": [null, null, null, 1.7], "900 K": [0.0016, 0.016, 0.15, 1.2]}}, "fermi_level_above_the_conduction_band_bottom_eV": {"300 K": [-0.15, -0.09, -0.03, 0.05], "600 K": [-0.35, -0.24, -0.11, 0.02], "900 K": [-0.58, -0.4, -0.22, -0.02]}, "conductivity_mass_in_electron_masses": {"300 K": [6.0, 6.0, 6.1, 7.0], "600 K": [7.5, 7.5, 7.6, 8.3], "900 K": [9.2, 9.3, 9.3, 10]}, "seebeck_mass_in_electron_masses": {"300 K": [4.8, 4.8, 4.8, 4.5], "600 K": [4.0, 4.0, 4.0, 3.6], "900 K": [3.1, 3.1, 3.1, 2.8]}, "highest_power_factor_over_relaxation_time_1e10_W_per_m_K2_s": {"300 K": 6.3, "600 K": 9.7, "900 K": 9.4}, "doping_at_that_power_factor_per_cm3": {"300 K": 5e+20, "600 K": 8e+20, "900 K": 9e+20}, "seebeck_coefficient_at_that_power_factor_microvolt_per_K": {"300 K": -167, "600 K": -184, "900 K": -194}, "gap_of_these_bands_eV": 4.08}, "structure": {"cell": {"a": 5.373, "b": 13.675, "c": 9.606, "beta": 103.4}, "sites": [["P", "4a", 0, 0.0971, 0], ["P", "4a", 0.0588, 0.1832, 0.5913], ["Te", "4a", 0.0252, 0.4697, 0.0574], ["Te", "4a", 0.256, 0.2104, 0.2947], ["O", "4a", 0.0051, 0.2039, 0.9519], ["O", "4a", 0.0103, 0.1909, 0.4268], ["O", "4a", 0.0411, 0.2831, 0.6618], ["O", "4a", 0.0736, 0.0934, 0.1651], ["O", "4a", 0.1932, 0.0352, 0.9415], ["O", "4a", 0.2297, 0.4455, 0.4416], ["O", "4a", 0.3296, 0.1407, 0.6469], ["O", "4a", 0.3566, 0.3842, 0.1314], ["O", "4a", 0.4754, 0.1082, 0.3872]], "relaxed_in": "r²SCAN", "starting_structure": "a measured one from the Crystallography Open Database"}, "ground_state": {"method": "r²SCAN", "program": "dft", "energy_above_hull_meV_per_atom": 0, "magnetic_order": "none"}, "notes_on_the_results": {"notes": ["The electrons are so heavy that they may hop rather than move in bands, which the calculation assumes.", "The bands have a gap of 4.08 eV, against a gap of 4.22 eV without spin–orbit coupling.", "Within 0.3 eV of their bottom, the conduction bands have minima at a point near k = (0.1, 0.99, 0.29) (2 valleys, in one spin–orbit branch), at the zone-boundary point k = (0, 1, 0) (one valley, in one spin–orbit branch, 0.02 eV higher), at Γ (one valley, in one spin–orbit branch, 0.09 eV higher), at the zone-boundary point k = (0, 1, 0.5) (one valley, in one spin–orbit branch, 0.10 eV higher) and further off at other points. Here k is in the reciprocal axes of the conventional cell. Valleys with a barrier of under 15 meV between them count as one. Where the coupling parts the spins, a valley that is named for a point may lie beside it. Where two bands cross, the interpolation can make the crossing look like a valley.", "The sums count the calculated bands' states within 1.2 eV of the band edges, with BoltzTraP2's limit on the Fermi function's argument (fd._FD_XMAX) set to 60. For the second set, our script finds the mean squared velocity at each energy in bins of 0.005 meV, on up to eight randomly shifted k-meshes.", "BoltzTraP2 interpolated the bands from 263 k-points that symmetry leaves distinct, and misses further points near the edges by about 1 meV. The crystal's lattice planes lie up to 9.3 Å apart, so each k-point near a band edge was put on a line of 12 across the zone, at right angles to those planes. As a check, the sums were repeated with lines of half as many, and with a Fourier series that is smoother from one line to the next, each time with other random shifts. That changes the given tables of Seebeck coefficients and conductivities by 5% or less, with a coefficient's size taken as at least 86 μV/K and at most 500. Any that it changes by over 5%, or doesn't give, is null, as is an axis's coefficient wherever its conductivity is. So is any mass or power factor that rests on one, or itself changes by over 10%, or whose best doping isn't settled."]}, "run_times": {"this_property": ["r²SCAN+SOC single point with band energies, 2 runs (26 atoms, 30 k-points): 48 s (bands at 39 k-points) and 72 s (bands at 67 k-points) on 16 vCPUs (AMD EPYC).", "r²SCAN+SOC single point with band energies (26 atoms, 30 k-points, bands at 191 k-points): 7.0 min on 16 vCPUs (Intel Xeon).", "BoltzTraP2, band interpolation and Boltzmann transport, 3 runs (26 atoms, 30 bands): from 33 s (134 irreducible k-points) to 37 s (263 irreducible k-points) on 4 vCPUs (AMD EPYC), summing to 1.8 min.", "BoltzTraP2, band interpolation and search for valleys (26 atoms, 30 bands, 78 irreducible k-points): 3 s on 4 vCPUs (AMD EPYC).", "Together these used 2.5 vCPU-hours."]}}